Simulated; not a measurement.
{"what": "the O 1s, Ga 2p and N 1s XPS lines at a defect", "defect": "a dangling bond on Ga, backed by three N", "passivant": "O", "place": "0.6 Å into the GaN from interface 1, the Ga face, (0001), of GaN under SiO₂", "stack": "SiO₂ on the polar faces of GaN", "series": ["XPS lines: one dangling bond's passivants (at H156, a dangling bond on Ga, backed by three N) in a stack of SiO₂ on the polar faces of GaN, by the passivant"], "model": "The clean cell has 266 atoms and is 11.5 × 11.5 Å in the plane. It repeats 12 Å of GaN and 13 Å of amorphous SiO₂, with no vacuum. In the plane the GaN has r²SCAN's lattice constant (a = 3.184 Å). The film is one small, fully bonded network of about 2.3 g/cm³, which stands in for the glass. Interface 1 has 12 Ga–O bonds to the film. Interface 2 has seven N–Si and four N–Ga bonds to the film, with four Ga atoms in the film beside it. Both faces' bonding was chosen by counting electrons, to fill every bond and to offset the crystal's polarisation. The cell has one threefold Ga atom and three threefold O atoms. The cell is one of 48 networks that were annealed by switching bonds under a model of springs, with six H atoms on chosen sorts of site. The learned potential PET-MAD relaxed the lowest, and r²SCAN chose among eight for a low energy, a clean gap, a small field in the channel and a usual density. The cell was aged until 47 anneals and pushes with PET-MAD proposed nothing that r²SCAN put 0.01 eV lower. r²SCAN then relaxed its atoms and its period. A real interface has many local structures, and this is only one.", "method": "XPS binding energies by ΔSCF in VASP 6.6.1, with plane waves to 420 eV and PAW potentials, in the screened hybrid HSE06, the meta-GGA r²SCAN and the GGA PBEsol, each self-consistent. A binding energy is the total energy with one core electron taken from one atom, less the ground state's, with the atoms held. The valence electrons relax about the hole. The hole is spherical and has no spin, and the other core electrons are frozen, so there are no multiplets, spin–orbit splittings, satellites or widths. The structures were relaxed beforehand in our DFT code's HSE06. The runs have the one k-point (¼, ¼, ¼). The electron leaves the cell, and the hole's periodic images are removed by this study's own solution of Komsa and Pasquarello's model, with the layers' calculated optical permittivities. That leaves a lone hole at its nearest interface, with the thick layer on each side going on for ever, and with any layer of under 8.5 Å between them as it is. No layer has free carriers. The defect has the lowest form that a search found near its site, from starts that were built by rule or proposed by learned potentials. It's named as it was built, and its bonds show what it became. Only a few of the added and near atoms have a hole. Most near ones were picked for a bond to an added atom or for the largest change of their potential in our DFT code, so they aren't typical. Each charge has the spin that a search for lower electronic states found in our DFT code, and keeps it with the hole. Of the charges that stayed at the defect, those given are up to three that HSE06 has lowest as the Fermi level crosses the gap of GaN, with the one at its top, and the neutral one of a bare O vacancy. None under −4 was tried, and those over +4 only for some impurities and added protons. The defect's own images are removed by that model too, with static permittivities, and its cell is lined up with the clean stack at the far atoms. The PAW files are Ga_d, H, N, O and Si_GW. VASP's warning from BRMIX comes once, as a charged cell's run starts from neutral atoms' densities, and is harmless there. Where mixing didn't settle, a run went on by direct minimisation, and any error from FEXCP is that first try's.", "known_errors": "Against measurements, this study's HSE06 values (r²SCAN's at metals) were off on average by 0.32 eV (28.4%) in 55 shifts of atoms at interfaces or defects (with the right sign in 50 of the 51 of 0.3 eV or more), 0.33 eV (12.1%) in 16 shifts between layers (with the right sign in 16 of the 16 of 0.3 eV or more) and 0.42 eV (42% of a typical shift of 1 eV) in 38 lines counted from another element's or from a metal's Fermi level. Our marks are 25% with nine right signs in ten for each of the first two groups, and 0.5 eV for the third. By those, the first misses. Without GeO₂'s values, whose miss led us to change Ge's PAW file, the first group was 0.29 eV (26.6%) off, and the first misses. 49 more measured values have no calculated one. A measured peak's assignment to a bonding is itself often inferred, and some were measured on another shell, as Ga's and Ge's 3d. Of the shifts in the first two groups, O's 12 were 0.50 eV (32.1%) off; Ga's 6 were 0.39 eV (55%) off, too small. As a test of the frozen core, HSE06's shifts between gas molecules were set against all-electron ΔSCF in PySCF: O 1s was, on average over 15 shifts, 0.02 eV (1%) off; Ga 2p was, on average over 2 shifts, 0.08 eV (5%) too large; N 1s was, on average over 5 shifts, 0.07 eV (2%) off. In r²SCAN, a cell of twice the area moved six shifts in three clean stacks by up to 0.04 eV (4% of a shift of 1 eV), and a 4 × 4 mesh of k-points by up to 0.01. A shift between two layers includes this model's interface dipole. Its error can only be judged from the band offsets, which have the functional's own error too. In our DFT code's HSE06 its barrier for holes from GaN into amorphous SiO₂, at its (0001) face, is 1.16 eV (53%) under the median of 4 laboratories' measurements, which span 1.4 eV. In our DFT code's HSE06 its barrier for holes from GaN into amorphous SiO₂, at its (000-1) face, is 1.60 eV (60%) under the median of 2 laboratories' measurements, which span 1.1 eV. Over this study's defects the size checks average 0.02, 0.03 and 0.07 eV at charges 0, ±1 and ±2 (about 9, 3 and 6% of the initial-state changes), though far-reaching forms have none. At ±3 and ±4, where few have one, the correction for the defect's images averages 0.4 eV (25%). No higher charge has one, so those are the least sure. ", "conventions": "A shift is positive where the binding energy is higher, and counts from a layer's mean line in the clean stack: O 1s from that of the amorphous SiO₂ and Ga 2p and N 1s from that of the GaN. A mean line is that of the layer's regular inner atoms, with their mean initial state and the mean screening of up to three of them. A shift's initial-state part is that of the core's Kohn–Sham level in the ground state, and its final-state part is the rest, which comes from how the hole is screened. Each binding energy is calculated as a difference from the same line in a gas, and put on an absolute scale by the measured O 1s at 539.9 eV in H₂O (as given in Huang, J. Chem. Theory Comput., 20, 7990, 2024) and N 1s at 405.56 eV in NH₃ (as given in Huang, J. Chem. Theory Comput., 20, 7990, 2024). A shift uses no measured value. The valence edge of GaN is its bulk's, at the layer's middle in the clean stack, in each functional's own bands, and a crystal's includes spin–orbit coupling. Its distance from this cell's last filled level is our DFT code's, with r²SCAN's for PBEsol. A measurement from the Fermi level is higher by that level's height over the edge. An IAO charge is an atom's charge in our DFT code's intrinsic atomic orbitals, in HSE06, without the hole. Atoms keep their numbers in the clean stack. A depth counts from the plane that divides two layers, which an interface's own atoms can lie on either side of. Interface 1 is the Ga face, (0001), of GaN under SiO₂. Interface 2 is the N face, (000-1), of GaN under SiO₂. Added atoms follow the last. A change is an atom's binding energy with the defect, less its own in the clean stack. Places in Å count from the defect's centre, with z across the layers.", "mean_lines_of_the_clean_stack": [{"line": "Ga 2p", "layer": "GaN", "inner_atoms": 45, "of_which_a_hole_counts_in_the_mean": 1, "shift_eV": "the zero", "Ga 2p binding energy from the valence edge of GaN, less that of gaseous GaCl₃ from the vacuum, eV": {"HSE06": -11.11, "r²SCAN": -10.52, "PBEsol": -10.16}, "standard_deviation_of_their_initial_state_shifts_in_PBEsol_eV": 0.11, "slope_of_the_layer's_initial_state_shifts_along_z_in_PBEsol_eV_per_nm": -0.02, "part of the line that is screening by the other layers, in the continuum model, eV": 0.05}, {"line": "N 1s", "layer": "GaN", "inner_atoms": 45, "of_which_a_hole_counts_in_the_mean": 1, "shift_eV": "the zero", "N 1s binding energy from the valence edge of GaN, eV": {"HSE06": 395.29, "r²SCAN": 395.77, "PBEsol": 396.26}, "standard_deviation_of_their_initial_state_shifts_in_PBEsol_eV": 0.08, "slope_of_the_layer's_initial_state_shifts_along_z_in_PBEsol_eV_per_nm": -0.02, "part of the line that is screening by the other layers, in the continuum model, eV": 0.05}, {"line": "O 1s", "layer": "amorphous SiO₂", "inner_atoms": 36, "of_which_a_hole_counts_in_the_mean": 3, "shift_eV": "the zero", "O 1s binding energy from the valence edge of GaN, eV": {"HSE06": 529.62, "r²SCAN": 530.25, "PBEsol": 530.56}, "standard_deviation_of_their_initial_state_shifts_in_PBEsol_eV": 0.16, "slope_of_the_layer's_initial_state_shifts_along_z_in_PBEsol_eV_per_nm": 0.08, "part of the line that is screening by the other layers, in the continuum model, eV": -0.13}], "the_same_atoms_in_the_clean_stack": [{"atom": "Ga138", "place": "0.7 Å into the GaN from interface 1", "bonds_angstrom": {"H156": 1.531, "N125": 1.963, "N124": 1.965, "N122": 1.992}, "iao_charge": 0.66, "Ga 2p shift, eV": {"HSE06": -0.45, "r²SCAN": -0.42, "PBEsol": -0.42}, "parts_of_PBEsol's_shift_eV": {"initial_state": -0.46, "final_state": 0.04}}, {"atom": "N122", "place": "1.3 Å into the GaN from interface 1", "bonds_angstrom": {"Ga148": 1.942, "Ga136": 1.974, "Ga138": 1.992, "Ga107": 2.023}, "iao_charge": -0.83, "N 1s shift, eV": {"HSE06": 0.17, "r²SCAN": 0.16, "PBEsol": 0.14}, "parts_of_PBEsol's_shift_eV": {"initial_state": 0.22, "final_state": -0.08}}], "with_the_defect": [{"charge": "+1", "net_spin_moment_mu_B": 0, "Fermi levels at which our DFT code's HSE06 has it lowest of the charges that stayed at the defect, in eV over the valence edge of GaN where that layer comes nearest, in a gap of 3.21 eV": [0.0, 0.97], "place": "0.3 Å into the GaN from interface 1", "new_bonds_angstrom": {"N122–O267": 1.49, "Ga138–O267": 1.79}, "broken_bonds_angstrom": {"Ga107–N122": 2.42, "N122–Ga138": 2.42}, "atoms_with_a_hole": [{"atom": "O267", "which": "added", "place": "0.2 Å into the amorphous SiO₂ from interface 1", "bonds_angstrom": {"N122": 1.493, "Ga138": 1.788}, "bond_angles_degrees": [95], "iao_charge": -0.5, "O 1s shift, eV": {"HSE06": 0.43, "r²SCAN": 0.32, "PBEsol": 0.33}, "parts_of_PBEsol's_shift_eV": {"initial_state": 2.02, "final_state": -1.69}}, {"atom": "Ga138", "which": "bonded to the added O", "place": "0.9 Å into the GaN from interface 1", "bonds_angstrom": {"O267": 1.788, "N125": 1.842, "N124": 1.85}, "bond_angles_degrees": [115, 121, 124], "iao_charge": 1.03, "Ga 2p shift, eV": {"HSE06": 1.32, "r²SCAN": 1.24, "PBEsol": 1.15}, "parts_of_PBEsol's_shift_eV": {"initial_state": 1.0, "final_state": 0.15}, "change_eV": {"HSE06": 1.77, "r²SCAN": 1.66, "PBEsol": 1.57}, "parts_of_PBEsol's_change_eV": {"initial_state": 1.46, "final_state": 0.11}}, {"atom": "N122", "which": "bonded to the added O", "place": "1.0 Å into the GaN from interface 1", "bonds_angstrom": {"O267": 1.493, "Ga148": 1.936, "Ga136": 1.952}, "bond_angles_degrees": [97, 103, 130], "iao_charge": -0.49, "N 1s shift, eV": {"HSE06": 2.11, "r²SCAN": 2.08, "PBEsol": 2.01}, "parts_of_PBEsol's_shift_eV": {"initial_state": 2.07, "final_state": -0.06}, "change_eV": {"HSE06": 1.94, "r²SCAN": 1.92, "PBEsol": 1.87}, "parts_of_PBEsol's_change_eV": {"initial_state": 1.85, "final_state": 0.02}}], "near_atoms_angstrom": {"O267": [-0.67, -0.27, 0.52], "Ga138": [0.67, 0.27, -0.52], "N122": [-1.63, -0.47, -0.61], "N124": [1.72, -1.08, -1.22], "N125": [0.93, 2.03, -1.03], "Ga148": [-2.81, 1.05, -0.44], "Ga136": [-1.98, -2.37, -0.31], "Ga137": [1.39, -2.76, -0.36], "O151": [2.49, -1.7, 1.06], "Ga141": [-0.47, 3.2, -0.31], "Ga107": [-1.35, -0.35, -3.01], "O266": [1.07, -0.83, 3.08], "Ga140": [3.45, -0.71, -0.4], "N93": [0.4, 0.21, -3.59], "Ga143": [2.64, 2.52, -0.15], "Ga110": [0.89, 2.0, -2.99], "Ga109": [1.75, -1.1, -3.12], "O226": [-1.43, -0.28, 3.62], "N128": [3.86, 1.14, -0.87]}, "PBEsol's initial-state changes of the near atoms' lines, with no hole, eV": {"Ga138 2p": 1.46, "N122 1s": 1.85, "N124 1s": 0.78, "N125 1s": 0.89, "Ga148 2p": 0.38, "Ga136 2p": 0.21, "Ga137 2p": 0.47, "O151 1s": 0.58, "Ga141 2p": 0.48, "Ga107 2p": 0.82, "O266 1s": 0.42, "Ga140 2p": 0.53, "N93 1s": 0.63, "Ga143 2p": 0.52, "Ga110 2p": 0.57, "Ga109 2p": 0.51, "O226 1s": 0.26, "N128 1s": 0.43}}, {"charge": "−1", "net_spin_moment_mu_B": 0, "Fermi levels at which our DFT code's HSE06 has it lowest of the charges that stayed at the defect, in eV over the valence edge of GaN where that layer comes nearest, in a gap of 3.21 eV": [0.97, 3.21], "place": "0.2 Å into the GaN from interface 1", "new_bonds_angstrom": {"Ga136–O267": 1.95, "Ga137–O267": 2.0, "Ga138–O267": 1.96}, "broken_bonds_angstrom": {"Ga136–O153": 2.84}, "atoms_with_a_hole": [{"atom": "O267", "which": "added", "place": "0.3 Å into the amorphous SiO₂ from interface 1", "bonds_angstrom": {"Ga136": 1.947, "Ga138": 1.964, "Ga137": 2.002}, "bond_angles_degrees": [90, 94, 95], "iao_charge": -0.76, "O 1s shift, eV": {"HSE06": -2.69, "r²SCAN": -2.69, "PBEsol": -2.53}, "parts_of_PBEsol's_shift_eV": {"initial_state": -0.55, "final_state": -1.98}}, {"atom": "Ga138", "which": "bonded to the added O", "place": "0.8 Å into the GaN from interface 1", "bonds_angstrom": {"N124": 1.925, "N122": 1.927, "O267": 1.964, "N125": 1.99}, "iao_charge": 0.96, "Ga 2p shift, eV": {"HSE06": -0.32, "r²SCAN": -0.35, "PBEsol": -0.33}, "parts_of_PBEsol's_shift_eV": {"initial_state": -0.54, "final_state": 0.21}, "change_eV": {"HSE06": 0.13, "r²SCAN": 0.07, "PBEsol": 0.09}, "parts_of_PBEsol's_change_eV": {"initial_state": -0.08, "final_state": 0.17}}, {"atom": "N122", "which": "2.1 Å from the defect's centre", "place": "1.5 Å into the GaN from interface 1", "bonds_angstrom": {"Ga148": 1.906, "Ga138": 1.927, "Ga107": 1.928, "Ga136": 1.991}, "iao_charge": -0.88, "N 1s shift, eV": {"HSE06": -0.77, "r²SCAN": -0.75, "PBEsol": -0.71}, "parts_of_PBEsol's_shift_eV": {"initial_state": -0.79, "final_state": 0.08}, "change_eV": {"HSE06": -0.94, "r²SCAN": -0.91, "PBEsol": -0.85}, "parts_of_PBEsol's_change_eV": {"initial_state": -1.01, "final_state": 0.16}}], "near_atoms_angstrom": {"Ga138": [0.22, 0.76, -0.58], "O267": [-0.22, -0.76, 0.58], "N122": [-1.57, 0.51, -1.24], "N124": [1.63, -0.31, -1.35], "Ga137": [1.12, -1.9, -0.37], "Ga136": [-1.72, -1.34, -0.52], "O151": [2.56, -0.9, 0.97], "N125": [0.76, 2.62, -1.04], "N121": [-0.53, -2.76, -1.13], "O266": [1.1, -0.09, 3.08], "Ga140": [3.32, 0.06, -0.53], "Ga148": [-2.83, 1.83, -0.69], "Ga107": [-1.47, 0.44, -3.16], "Ga109": [1.63, -0.34, -3.21], "O226": [-1.46, 0.39, 3.5], "N93": [0.3, 0.96, -3.77], "Ga141": [-0.56, 3.93, -0.44], "Ga143": [2.47, 3.21, -0.26], "Ga110": [0.77, 2.69, -3.01]}, "PBEsol's initial-state changes of the near atoms' lines, with no hole, eV": {"Ga138 2p": -0.08, "N122 1s": -1.01, "N124 1s": -0.73, "Ga137 2p": -1.09, "Ga136 2p": -1.01, "O151 1s": -0.76, "N125 1s": -0.03, "N121 1s": -1.27, "O266 1s": -0.51, "Ga140 2p": -0.62, "Ga148 2p": -0.47, "Ga107 2p": -0.57, "Ga109 2p": -0.44, "O226 1s": -0.43, "N93 1s": -0.38, "Ga141 2p": -0.3, "Ga143 2p": -0.27, "Ga110 2p": -0.13}}], "agreement_of_the_functionals_on_the_changes": {"margin": 0.1, "all methods": {"on_each_atom's_sign": {"agree": 3, "disagree": 0, "too_close_to_tell": 1}, "on_each_pair's_order": {"agree": 6, "disagree": 0}}, "r²SCAN against HSE06": {"on_each_atom's_sign": {"agree": 3, "disagree": 0, "too_close_to_tell": 1}, "on_each_pair's_order": {"agree": 6, "disagree": 0}, "mean_difference": -0.04, "mean_absolute_difference_as_percent_of_the_mean_size": 4.6, "mean_absolute_difference_in_changes_between_atoms_as_percent_of_their_mean_size": 4.5}, "PBEsol against HSE06": {"on_each_atom's_sign": {"agree": 3, "disagree": 0, "too_close_to_tell": 1}, "on_each_pair's_order": {"agree": 6, "disagree": 0}, "mean_difference": -0.055, "mean_absolute_difference_as_percent_of_the_mean_size": 8.4, "mean_absolute_difference_in_changes_between_atoms_as_percent_of_their_mean_size": 8.8}}, "median minutes for one hole on 32 CPUs, with each functional starting from the last one's orbitals": {"PBEsol": 6.6, "r²SCAN": 6.4, "HSE06": 52.4}, "run_times": ["single points of the ground state in VASP, in PBEsol, then r²SCAN, then HSE06, 3 runs (266 atoms): 3,503 to 5,116 s each on 32 vCPUs (AMD EPYC, Intel Xeon).", "single points with a core hole in VASP, in PBEsol, then r²SCAN, then HSE06, 13 runs (266 atoms): 2,601 to 7,386 s each on 32 vCPUs (AMD EPYC, Intel Xeon)."]}